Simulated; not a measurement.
{"series": "Knocking H, kicked with any ligands of its own, off bare Ge(100), with buckled dimers (p(2×2)), along the normal, after a modification (4 in the cell, or 3.1 per nm²)", "what_changes": "the modifier, and with it the site", "about": "These values are gathered from the members' own records, and the series may have further members that aren't given here. A pair of members is compared in the methods that have both. The methods disagree on it if two put it in opposite orders, each by more than any stated margin, and it's otherwise too close to tell if one is within that margin. Signs are counted likewise. A percentage is null where the mean size is within the margin. Agreement between methods doesn't show that they're right.", "quantities": [{"quantity": "the least kick that takes it off, in eV", "methods_and_checks": ["Molecular dynamics in r²SCAN in VASP, on few k-points, with each threshold found to within 3%. Where surfaces are compared, each has one site, chosen for its few bonds to the host, and beside a foreign atom if any is. It needn't be the easiest site. A group's atoms all get the same velocity, and the threshold for a recoil of just one of them could be quite different. A sample was searched again in other functionals. Three thresholds in r²SCAN were checked against electron-beam damage. A threshold's largest part is the energy to free an atom, which was checked by 24 elements' cohesive energies, without zero-point or spin–orbit terms. In r²SCAN those are a mean of 0.36 eV (6%) off, and the differences between elements 0.51 eV (25%), of which 94% have the right sign. The three thresholds meet the marks that were set beforehand, but those differences miss theirs, of 20%, so a comparison between elemental solids is rough."], "members": [{"member": "added HCl: H from atom 52, with 1 bond to Ge", "r²SCAN": 3.24}, {"member": "added HF: H from atom 52, with 1 bond to Ge", "r²SCAN": 3.23}]}, {"quantity": "the frozen removal energy, in eV", "methods_and_checks": ["In VASP, on few k-points. The energy to take the kicked atoms far away with every atom frozen, theirs and the slab's, as single points on the r²SCAN structure. The slab and the free atoms are each neutral, and each the lowest that a few starting spins led to. The other methods start from r²SCAN's electronic states, and only rVV10 has long-range dispersion. Nothing relaxes, so it's more than a desorption energy. It can't be measured."], "members": [{"member": "added HCl: H from atom 52, with 1 bond to Ge", "r²SCAN": 3.17, "r²SCAN+rVV10": 3.18, "PBEsol": 3.15, "RPBE": 2.94, "HSE06": 3.14}, {"member": "added HF: H from atom 52, with 1 bond to Ge", "r²SCAN": 3.15, "r²SCAN+rVV10": 3.17, "PBEsol": 3.14, "RPBE": 2.93, "HSE06": 3.14}], "agreement": {"margin": 0.1, "all methods": {"on_each_member's_sign": {"agree": 2, "disagree": 0}, "on_each_pair's_order": {"agree": 0, "disagree": 0, "too_close_to_tell": 1}}, "r²SCAN+rVV10 against r²SCAN": {"on_each_member's_sign": {"agree": 2, "disagree": 0}, "on_each_pair's_order": {"agree": 0, "disagree": 0, "too_close_to_tell": 1}, "mean_difference": 0.015, "mean_absolute_difference_as_percent_of_the_mean_size": 0.5, "mean_absolute_difference_in_changes_between_members_as_percent_of_their_mean_size": null}, "PBEsol against r²SCAN": {"on_each_member's_sign": {"agree": 2, "disagree": 0}, "on_each_pair's_order": {"agree": 0, "disagree": 0, "too_close_to_tell": 1}, "mean_difference": -0.015, "mean_absolute_difference_as_percent_of_the_mean_size": 0.5, "mean_absolute_difference_in_changes_between_members_as_percent_of_their_mean_size": null}, "RPBE against r²SCAN": {"on_each_member's_sign": {"agree": 2, "disagree": 0}, "on_each_pair's_order": {"agree": 0, "disagree": 0, "too_close_to_tell": 1}, "mean_difference": -0.225, "mean_absolute_difference_as_percent_of_the_mean_size": 7.1, "mean_absolute_difference_in_changes_between_members_as_percent_of_their_mean_size": null}, "HSE06 against r²SCAN": {"on_each_member's_sign": {"agree": 2, "disagree": 0}, "on_each_pair's_order": {"agree": 0, "disagree": 0, "too_close_to_tell": 1}, "mean_difference": -0.02, "mean_absolute_difference_as_percent_of_the_mean_size": 0.6, "mean_absolute_difference_in_changes_between_members_as_percent_of_their_mean_size": null}}}]}